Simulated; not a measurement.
{"formula": "HoVO3", "space_group": "Pnma", "property": "Bader charges", "method": {"name": "r²SCAN+U (U = 1 eV on V), with Bader's analysis of the density", "program": "our DFT code", "known_error": "In our tests on ten compounds of lanthanides with 4f in the core, our DFT code's charge on the lanthanide was 0.03 to 0.08 e higher than VASP's, and no other element's differed by more."}, "notes": ["A Bader charge is not an oxidation state: in a salt it's usually smaller, and in an alloy it also counts how the atoms share the space.", "Our own script averages the atoms' charges, and gives any maximum of the density on a bond between two like atoms of a non-metal or metalloid to those atoms.", "The remaining notes are on the crystal's structure and ground state.", "Ho is calculated as trivalent, with its 4f electrons held in the core, so their moment and levels are left out. Its PAW file is pslibrary's, regenerated with an added f projector that was set by agreement with VASP.", "In our tests on oxides, the gap in r²SCAN with a U missed measured ones by 0.5 eV on average, and was about as often too wide as too narrow.", "r²SCAN+U can choose the wrong magnetic order, or give one to a crystal that really has none."], "structure": {"cell": {"a": 5.597, "b": 7.519, "c": 5.264}, "sites": [["Ho", "4c", 0.0725, 0.25, 0.4758], ["V", "4a", 0, 0, 0], ["O", "4c", 0.4598, 0.25, 0.6176], ["O", "8d", 0.2008, 0.5595, 0.6844]], "relaxed_in": "r²SCAN+U (U = 1 eV on V)", "starting_structure": "a measured one from the Crystallography Open Database"}, "values": {"mean_charges_e": {"Ho": 2.19, "V": 1.93, "O": -1.37}, "mean_basin_volumes_Å3": {"Ho": 12.5, "V": 7.6, "O": 11.8}}, "ground_state": {"method": "r²SCAN+U", "program": "our DFT code", "energy_above_hull_meV_per_atom": 0, "magnetic_order_without_4f_moments": "antiferromagnetic"}, "run_times": {"this_property": ["Our DFT code, r²SCAN+U single point with Bader charges (20 atoms, 200 k-points, spin-polarised): 42 s on 16 vCPUs (AMD EPYC)."]}}